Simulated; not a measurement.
{"formula": "BaAgSn", "space_group": "P6_3/mmc", "property": "relaxed structure and formation energy", "method": {"name": "r²SCAN", "program": "dft", "known_error": "On alloys and other crystals with few anions or none in our tests, it missed measured formation enthalpies by 0.05 eV per atom and volumes by 1.5% on average. Its competing phases and elements may have used any of our builds. Put on one zero, their energies agreed within 0.13 meV per atom in nine of ten, but about one magnetic run in fifty ended in another state."}, "notes": ["A learned potential took the relaxation's first steps, and DFT finished it. No distortion of lower symmetry was looked for, except any that an order of spins or orbitals brings, so the crystal may be unstable against one.", "The values with spin–orbit coupling rest on a further run, with no atom moved and the spins started along c. All the others leave it out.", "The hull is built from a list of measured and predicted phases of these elements, in the same method. Most of those were relaxed by a learned potential and then loosely by DFT, which in a few left the potential's cell as it was.", "In our tests the cohesive energies of 22 transition metals missed by 0.4 eV per atom on average, and a compound carries its elements' errors in proportion.", "The states at the Fermi level are averaged over about 0.1 eV.", "The formation energy is relative to bcc Ba, fcc Ag and grey Sn.", "r²SCAN puts grey tin, the reference for Sn, about 0.1 eV per atom too far below white tin, the metal (against the real difference in Mehl et al., arXiv:2010.07168). So a metal's formation energy can be about 0.1 eV too high for each Sn atom, as our fit to measured intermetallics also finds, with a wide scatter. That changes its energy above the hull only where elemental Sn is a competing phase."], "caution": "Some of these results are doubtful; see the notes after them.", "structure": {"cell": {"a": 4.784, "c": 9.961}, "sites": [["Ba", "2a", 0, 0, 0], ["Ag", "2c", "1/3", "2/3", 0.25], ["Sn", "2d", "1/3", "2/3", 0.75]], "relaxed_in": "r²SCAN", "before_relaxation": {"source": "a calculated one, made by putting other elements into a structure from the Materials Project or the Crystallography Open Database and relaxing it with the learned potential PET-OMat", "space_group": "P6_3/mmc", "cell": {"a": 4.845, "c": 9.943}, "sites": [["Ba", "2a", 0, 0, 0], ["Ag", "2c", "1/3", "2/3", 0.25], ["Sn", "2d", "1/3", "2/3", 0.75]]}}, "values": {"formation_energy_eV_per_atom": -0.527, "energy_above_hull_meV_per_atom": 56, "cohesive_energy_eV_per_atom": 3.25, "band_gap_eV": 0.0, "states_at_fermi_level_per_eV_per_atom": 1.01, "unenhanced_sommerfeld_coefficient_mJ_per_K2_per_mol_of_atoms": 2.38, "density_g_per_cm3": 6.12, "volume_Å3_per_atom": 32.9, "magnetic_order": "ferromagnetic", "kind_of_order_is_decided_in_this_method": false, "net_moment_μB_per_formula_unit": 0.25, "formation_energy_with_spin_orbit_eV_per_atom": -0.53, "band_gap_with_spin_orbit_eV": 0.0, "dimensions_of_bonding": 3, "is_polar": false, "nearest_neighbours_Å": {"Ag–Sn": 2.76, "Ba–Ag": 3.72}, "neighbours": {"Ba": "6 Ag at 3.72 Å and 6 Sn at 3.72 Å", "Ag": "3 Sn at 2.76 Å and 6 Ba at 3.72 Å", "Sn": "3 Ag at 2.76 Å and 6 Ba at 3.72 Å"}, "lowest_mixture_of_other_formulas": [{"formula": "BaSn", "space_group": "Cmcm", "share_of_atoms": 0.667, "formation_energy_eV_per_atom": -0.846, "structure_is_from": "the Materials Project"}, {"formula": "Ag", "share_of_atoms": 0.333}], "energy_above_that_mixture_meV_per_atom": 37}, "notes_on_the_results": {"notes": ["Its moments are too faint for the states to be ranked, so the kind of order isn't decided.", "The crystal lies 56 meV per atom above another structure of this formula, one from OQMD in space group Imm2. That structure has a formation energy of −0.583 eV per atom and 30.1 Å³ per atom, and is listed with 6 atoms in its primitive cell. On its own mesh of k-points, that structure's gap is zero in r²SCAN.", "DFT often gives a metal weak moments that the real one lacks, so this one's may not be real.", "Its states at the Fermi level have no value with spin–orbit coupling, since the ground state and the further runs with it and without it don't all have the same net moment, which may or may not be the coupling's doing."]}, "run_times": {"relaxation_and_ground_state": ["r²SCAN single point, 7 runs: from 16 s (6 atoms, 75 k-points, spin-polarised) to 2.2 min (12 atoms, 128 k-points, spin-polarised, light settings) on 4 vCPUs (Intel Xeon), summing to 5.8 min.", "r²SCAN single point, 2 runs (12 atoms, 128 k-points, spin-polarised, light settings): 25 to 33 s each on 16 vCPUs (Intel Xeon).", "r²SCAN relaxation, 3 runs (6 atoms, spin-polarised): from 11 s (605 k-points, 4 steps) to 23 s (256 k-points, 7 steps) on 16 vCPUs (Intel Xeon), summing to 51 s.", "r²SCAN single point with band energies (6 atoms, 605 k-points, bands at 114 k-points, spin-polarised): 17 s on 16 vCPUs (Intel Xeon).", "r²SCAN single point with density of states (6 atoms, 108 k-points, 864-point k-mesh for the density of states, spin-polarised): 31 s on 4 vCPUs (Intel Xeon).", "r²SCAN+SOC single point with density of states (6 atoms, 108 k-points, 864-point k-mesh for the density of states): 11 s on 16 vCPUs (AMD EPYC).", "Together these used 62 vCPU-minutes."]}}